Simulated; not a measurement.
{"material": "VRh3", "space_group": "Pm-3m (221)", "method": "Plane-wave PAW DFT in our DFT code, on a perfect, fully ordered crystal, which may really be disordered, or stable only at another pressure or temperature. The main method, r²SCAN, relaxed it at 0 K within its space group, and searched its primitive cell for a lower electronic or magnetic state. Its Fermi surface is in r²SCAN, PBEsol, LAK (the meta-GGA of Lebeda, Aschebrock and Kümmel), HSE06 and r²SCAN with spin–orbit coupling, all from that structure and any moments, with no further search. Spin–orbit coupling is left out unless it's named. The interpolated bands were cut into sheets at a row of energies, for a thermal mean at 295 K, and Chambers's formula was summed over the electrons' semiclassical orbits on them, without magnetic breakdown. Except in any section on phonons, the scattering isn't calculated. Every state is assumed to have either the same mean free path λ or the same relaxation time, whose size then cancels from the weak-field Hall coefficient.", "definitions": "The Hall tensor R is that of E = (R B) × J, and is negative for electrons. Its mean is a third of its trace. The Hall density is 1/|eR|, from that mean, and counts the carriers only for a single round pocket. ρλ is the resistivity times an equal path, and its mean is that of the mean conductivity. The Hall mobility is the size of the mean R over the mean resistivity, so in an anisotropic metal it mixes directions. It's left out where the anisotropy is extreme, or puts it above the mobility for every choice of axes. The ballistic conductance is per area of the named plane. x lies along a, y in the plane of a and b, and z at right angles to both.", "tests": "Our tests, as shares of a Hall tensor's largest component (or of 0.5e-10 m³/C, if that is more), for assumed scattering: in the main method, finer meshes and sheets moved about 4,000 metals' tensors at 0 K by a median 0.3%, about one in 100 by over 10%, and the worst by 56%. Our own sum over the triangles stands in for the orbits where the usual sheets failed, where ρλ differs over tenfold between directions, or where the tensors at 0 and 295 K lie very far apart. In PBEsol, VASP with BoltzTraP2 repeated 131 cells of up to 8 atoms within a median 2.5% for equal paths and 5% for equal times, though a tenth were over about 20% off, and the worst 73%. The finer settings moved the mean transverse magnetoresistance at 100 T nm by a median 0.3% of itself and up to 20%, where it's over 0.001%. HSE06's k-mesh is twice as coarse as the others', and neither it nor the phonons' meshes were tested.", "lab_check": "Our Hall coefficients missed their lab check, which was fixed beforehand for equal paths. In 15 nonmagnetic compounds at room temperature, two of them silicides and none an aluminide, the main method's differed from the measured ones by a median 59%, with one sign wrong, and 5 of 14 elements' signs were wrong too. For equal times the compounds' differed by 57%, with no sign wrong. With the phonons' own scattering they differed by 39%, with no sign wrong, in the 14 that gave a value. Most of the measurements are of films or were read off figures, and three doubtful ones were left out. Other studies of three of our worst misses, which we looked for only afterwards, differ from those used by up to tenfold and lie nearer to ours, so these figures may overstate our errors up to twofold.", "series": ["The Rh–V system: Hall coefficients", "Crystals in Pm-3m with 3 Rh and 1 X in the primitive cell: Hall coefficients"], "doubts": ["Some of these results are doubtful; see the notes after them."], "with_the_phonons'_scattering": {"method": "The linearised Boltzmann equation was solved at 295 K, at each functional's own 0 K lattice and without spin–orbit coupling, with harmonic phonons and their couplings from density-functional perturbation theory. It leaves out thermal expansion, anharmonicity, defects and all other scattering. The mean free path is ρλ over the resistivity, averaged over three axes.", "by_method": {"r²SCAN": {"Hall_coefficient_1e-10_m3_C": 3.58, "resistivity_uohm_cm": 10.3, "mean_free_path_nm": 9.01, "Hall_mobility_cm2_V_s": 35.0, "cell_lengths_A": [3.774, 3.774, 3.774]}, "PBEsol": {"Hall_coefficient_1e-10_m3_C": 3.34, "resistivity_uohm_cm": 10.2, "mean_free_path_nm": 8.86, "Hall_mobility_cm2_V_s": 33.0, "cell_lengths_A": [3.755, 3.755, 3.755]}, "RPBE": {"Hall_coefficient_1e-10_m3_C": 3.64, "resistivity_uohm_cm": 12.0, "mean_free_path_nm": 7.77, "Hall_mobility_cm2_V_s": 30.0, "cell_lengths_A": [3.825, 3.825, 3.825]}}, "the_resistivity's_lab_check": "This method missed its lab check. At room temperature the main method differed from the measured phonon-limited resistivities of 10 compounds by a factor of 1.6 on average (7 too low). Studies of one compound can differ by 70%. It differed from 16 less certain values, most of which include defects' resistance, by a factor of 1.9 on average (15 too low)."}, "Hall_coefficient_at_295_K_for_assumed_scattering_1e-10_m3_C": {"r²SCAN": {"equal_mean_free_paths": 0.68, "equal_relaxation_times": 3.08}, "PBEsol": {"equal_mean_free_paths": 0.846, "equal_relaxation_times": 2.98}, "LAK": {"equal_mean_free_paths": 0.667, "equal_relaxation_times": 3.17}, "HSE06": {"equal_mean_free_paths": 0.693, "equal_relaxation_times": 3.37}, "r²SCAN with spin–orbit coupling": {"equal_mean_free_paths": 0.692, "equal_relaxation_times": 3.07}}, "its_mean_for_equal_paths": {"sign": "All 5 methods with a value have it positive, though they share that assumption.", "range_across_methods_1e-10_m3_C": 0.179, "as_percent_of_their_mean_size": 25.0}, "from_that_mean": {"r²SCAN": {"sign": "as of holes", "Hall_density_1e22_per_cm3": 9.18, "Hall_density_per_atom": 1.23, "Hall_mobility_for_each_nm_of_path_cm2_V_s": 0.733}, "PBEsol": {"sign": "as of holes", "Hall_density_1e22_per_cm3": 7.38, "Hall_density_per_atom": 0.992, "Hall_mobility_for_each_nm_of_path_cm2_V_s": 0.926}, "LAK": {"sign": "as of holes", "Hall_density_1e22_per_cm3": 9.36, "Hall_density_per_atom": 1.26, "Hall_mobility_for_each_nm_of_path_cm2_V_s": 0.709}, "HSE06": {"sign": "as of holes", "Hall_density_1e22_per_cm3": 9.01, "Hall_density_per_atom": 1.21, "Hall_mobility_for_each_nm_of_path_cm2_V_s": 0.682}, "r²SCAN with spin–orbit coupling": {"sign": "as of holes", "Hall_density_1e22_per_cm3": 9.02, "Hall_density_per_atom": 1.21, "Hall_mobility_for_each_nm_of_path_cm2_V_s": 0.739}}, "by_band_in_r²SCAN_for_equal_paths": {"about": "The bands near the Fermi level, upwards in energy, but for those with next to no part. Two that a screw axis sticks together on a face of the zone count as one.", "bands": [{"percent_of_the_conductivity": 7.0, "part_of_the_mean_Hall_coefficient_1e-10_m3_C": 0.427}, {"percent_of_the_conductivity": 7.5, "part_of_the_mean_Hall_coefficient_1e-10_m3_C": 0.441}, {"percent_of_the_conductivity": 16.6, "part_of_the_mean_Hall_coefficient_1e-10_m3_C": 0.675}, {"percent_of_the_conductivity": 21.4, "part_of_the_mean_Hall_coefficient_1e-10_m3_C": 0.805}, {"percent_of_the_conductivity": 47.4, "part_of_the_mean_Hall_coefficient_1e-10_m3_C": -1.65}, {"percent_of_the_conductivity": 0.1, "part_of_the_mean_Hall_coefficient_1e-10_m3_C": -0.018}]}, "magnetoresistance": {"about": "The rise of the resistivity in a field, in % and to no finer than 0.001, for equal paths. It depends only on the field times the path. A mean is over fields and currents along x, y and z. These values have no lab check.", "transverse_mean": {"r²SCAN": {"100 T nm": 0.45, "1000 T nm": 23.0}, "PBEsol": {"100 T nm": 0.49, "1000 T nm": 24.0}, "LAK": {"100 T nm": 0.41, "1000 T nm": 23.0}, "HSE06": {"100 T nm": 0.44, "1000 T nm": 24.0}, "r²SCAN with spin–orbit coupling": {"100 T nm": 0.44, "1000 T nm": 23.0}}, "longitudinal_mean": {"r²SCAN": {"100 T nm": 0.07, "1000 T nm": 1.6}, "PBEsol": {"100 T nm": 0.1, "1000 T nm": 2.4}, "LAK": {"100 T nm": 0.05, "1000 T nm": 1.3}, "HSE06": {"100 T nm": 0.056, "1000 T nm": 1.4}, "r²SCAN with spin–orbit coupling": {"100 T nm": 0.059, "1000 T nm": 1.6}}}, "Fermi_surface": {"r²SCAN": {"rho_lambda_1e-16_ohm_m2": 9.27, "mean_speed_1e5_m_s": 6.06, "ballistic_conductance_1e15_S_m2": {"(001)": 0.843, "(110)": 0.785, "(111)": 0.802}}, "PBEsol": {"rho_lambda_1e-16_ohm_m2": 9.14, "mean_speed_1e5_m_s": 5.71, "ballistic_conductance_1e15_S_m2": {"(001)": 0.852, "(110)": 0.798, "(111)": 0.815}}, "LAK": {"rho_lambda_1e-16_ohm_m2": 9.41, "mean_speed_1e5_m_s": 6.11, "ballistic_conductance_1e15_S_m2": {"(001)": 0.832, "(110)": 0.773, "(111)": 0.789}}, "HSE06": {"rho_lambda_1e-16_ohm_m2": 10.2, "mean_speed_1e5_m_s": 7.19, "ballistic_conductance_1e15_S_m2": {"(001)": 0.766, "(110)": 0.72, "(111)": 0.73}}, "r²SCAN with spin–orbit coupling": {"rho_lambda_1e-16_ohm_m2": 9.35, "mean_speed_1e5_m_s": 5.99, "ballistic_conductance_1e15_S_m2": {"(001)": 0.836, "(110)": 0.778, "(111)": 0.796}}}, "at_0_K": {"Hall_coefficient_1e-10_m3_C": {"r²SCAN": {"equal_mean_free_paths": 0.66, "equal_relaxation_times": 3.12}}, "largest_change_of_a_component_with_finer_meshes_and_sheets_in_r²SCAN": {"equal_mean_free_paths": {"1e-10_m3_C": 0.001, "percent_of_the_largest_component": 0.2}, "equal_relaxation_times": {"1e-10_m3_C": 0.007, "percent_of_the_largest_component": 0.2}}}, "copper_calculated_likewise": {"Hall_coefficient_at_295_K_1e-10_m3_C": {"with_the_phonons'_scattering": {"r²SCAN": -0.399, "PBEsol": -0.389, "RPBE": -0.477}, "equal_mean_free_paths": {"r²SCAN": -0.357, "PBEsol": -0.358, "LAK": -0.35, "HSE06": -0.375}, "equal_relaxation_times": {"r²SCAN": -0.452, "PBEsol": -0.453, "LAK": -0.444, "HSE06": -0.472}}, "transverse_magnetoresistance_at_100_T_nm_percent": {"r²SCAN": 0.027, "PBEsol": 0.027, "LAK": 0.027, "HSE06": 0.028}}, "structure_in_r²SCAN": {"conventional_cell": {"lengths_A": [3.7742, 3.7742, 3.7742], "angles_deg": [90.0, 90.0, 90.0]}, "primitive_vectors_A": [[3.7742, 0.0, 0.0], [0.0, 3.7742, 0.0], [0.0, 0.0, 3.7742]], "fractional_sites": [["V", 0.0, 0.0, 0.0], ["Rh", 0.0, 0.5, 0.5], ["Rh", 0.5, 0.0, 0.5], ["Rh", 0.5, 0.5, 0.0]]}, "notes_on_the_results": {"doubts": ["In HSE06 the program warned of a possible lower state, with a gap or unpaired spins, though true metals can get that warning too. None was searched for.", "In r²SCAN its bands' parts of the mean Hall coefficient for equal paths nearly cancel, so unequal scattering could change even its sign."]}, "run_times": ["r²SCAN relaxation of the crystal, with a search for lower electronic states, in our DFT code (4 atoms): 48 s on 32 vCPUs (AMD EPYC 9755).", "r²SCAN Fermi sheets at 295 K, with their orbits in a magnetic field, in our DFT code (4 atoms): 171 s on 16 vCPUs (AMD EPYC 9755).", "r²SCAN Fermi sheets at 0 K, with their orbits in a magnetic field, in our DFT code, 2 runs (4 atoms): 9 to 11 s each on 16 vCPUs (AMD EPYC, Intel Xeon).", "PBEsol Fermi sheets at 295 K, with their orbits in a magnetic field, in our DFT code (4 atoms): 78 s on 16 vCPUs (Intel Xeon).", "LAK Fermi sheets at 295 K, with their orbits in a magnetic field, in our DFT code (4 atoms): 24 s on 16 vCPUs (AMD EPYC).", "HSE06 Fermi sheets at 295 K, with their orbits in a magnetic field, in our DFT code (4 atoms): 30 s on 16 vCPUs (AMD EPYC).", "r²SCAN with spin–orbit coupling Fermi sheets at 295 K, with their orbits in a magnetic field, in our DFT code (4 atoms): 142 s on 16 vCPUs (Intel Xeon).", "r²SCAN phonons and their Hall coefficient, in our DFT code (4 atoms): 567 s on 32 vCPUs (AMD EPYC 9755).", "PBEsol relaxation of the crystal, with a search for lower electronic states, in our DFT code (4 atoms): 29 s on 32 vCPUs (AMD EPYC 9755).", "PBEsol phonons and their Hall coefficient, in our DFT code (4 atoms): 244 s on 32 vCPUs (AMD EPYC).", "RPBE relaxation of the crystal, with a search for lower electronic states, in our DFT code (4 atoms): 28 s on 32 vCPUs (AMD EPYC 9755).", "RPBE phonons and their Hall coefficient, in our DFT code (4 atoms): 328 s on 32 vCPUs (Intel Xeon)."]}